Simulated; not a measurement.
{"formula": "VCoNiAl", "space_group": "F-43m", "property": "magnetocrystalline anisotropy and orbital moments", "method": {"name": "r²SCAN with spin–orbit coupling, by second variation with a local stand-in for r²SCAN's exchange–correlation kernel in the spins' response", "program": "dft", "known_error": "We haven't tested its orbital moments against measurements."}, "notes": ["Orbital moments are means over a site's atoms, within atomic spheres, in second variation, and positive where parallel to the atom's spin.", "The finest k-mesh has 729 points, with 40 empty bands and a smearing of 0.1 eV.", "The remaining notes are on the crystal's structure and ground state.", "r²SCAN puts the magnetic metals Cr, Fe and Co too low in energy beside many of their compounds, so one that has been made can seem unstable, most of all where that element is among its competing phases.", "r²SCAN can give a metal moments that are too large, or that the real one lacks, and can choose the wrong order."], "structure": {"cell": {"a": 5.765}, "sites": [["V", "4a", 0, 0, 0], ["Co", "4c", 0.25, 0.25, 0.25], ["Ni", "4d", 0.75, 0.75, 0.75], ["Al", "4b", 0.5, 0.5, 0.5]], "relaxed_in": "r²SCAN", "starting_structure": "a calculated one from the Alexandria database"}, "values": {"anisotropy_constant_MJ_per_m3": null, "spin_magnetisation_T": 0.73, "orbital_moments_μB": {"spins along a": {"V": 0.002, "Co": 0.031, "Ni": 0.025}}}, "ground_state": {"method": "r²SCAN", "program": "dft", "energy_above_hull_meV_per_atom": 33, "magnetic_order": "ferromagnetic"}, "notes_on_the_results": {"notes": ["Spin–orbit coupling is added to the collinear state by second variation. In r²SCAN the spin moments within atomic spheres are V 1.03, Co 1.34, Ni 0.68 μB.", "The crystal and its order are cubic, so to second order in the coupling no direction is favoured. The fourth-order constant that is left isn't calculated. In a metal it is usually some hundredths of a MJ/m³, but can be much more where an atom has a large orbital moment."]}, "run_times": {"this_property": ["r²SCAN single point with force-theorem magnetic anisotropy (4 atoms, 9×9×9 k-mesh, spin-polarised): 15 s on 4 vCPUs (AMD EPYC)."]}}